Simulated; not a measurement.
{"formula": "Ta2NbFe8Al", "space_group": "P3m1", "property": "relaxed structure and formation energy", "method": {"name": "r²SCAN", "program": "dft", "known_error": "On magnetic metals in our tests, it missed measured formation enthalpies by 0.08 eV per atom and volumes by 2% on average. Its competing phases and elements may have used any of our builds. Put on one zero, their energies agreed within 0.13 meV per atom in nine of ten, but about one magnetic run in fifty ended in another state."}, "notes": ["A learned potential took the relaxation's first steps, and DFT finished it. No distortion of lower symmetry was looked for, except any that an order of spins or orbitals brings, so the crystal may be unstable against one.", "The values with spin–orbit coupling rest on a further run, with no atom moved and the spins started along c. All the others leave it out.", "The hull is built from a list of measured and predicted phases of these elements, in the same method. Most of those were relaxed by a learned potential and then loosely by DFT, which in a few left the potential's cell as it was.", "In our tests the cohesive energies of 22 transition metals missed by 0.4 eV per atom on average, and a compound carries its elements' errors in proportion.", "The states at the Fermi level are averaged over about 0.1 eV.", "A label such as Ta1 counts that element's sites, in the structure's order.", "Our list of phases has no other structure of this formula, so none was compared.", "r²SCAN puts the magnetic metals Cr, Fe and Co too low in energy beside many of their compounds, so one that has been made can seem unstable, most of all where that element is among its competing phases. In our tests, the formation energies of CoSb, Co₂P, Zr₂Co, HfCo₂, FeGe, FeSi and Cr₃Si lay about 0.1 to 0.2 eV per atom above measured ones, but those of Pt's alloys with Cr or Fe (CrPt₃, FePt, FePt₃ and Fe₃Pt) lay about as far below.", "r²SCAN can give a metal moments that are too large, or that the real one lacks, and can choose the wrong order."], "caution": "Some of these results are doubtful; see the notes after them.", "structure": {"cell": {"a": 4.833, "c": 7.856}, "sites": [["Ta", "1a", 0, 0, 0], ["Ta", "1b", "1/3", "2/3", 0.4918], ["Nb", "1a", 0, 0, 0.6168], ["Fe", "1c", "2/3", "1/3", 0.0579], ["Fe", "1c", "2/3", "1/3", 0.5586], ["Fe", "3d", 0.4969, 0.5031, 0.8087], ["Fe", "3d", 0.8349, 0.1651, 0.3061], ["Al", "1b", "1/3", "2/3", 0.1169]], "relaxed_in": "r²SCAN", "before_relaxation": {"source": "a calculated one, made by putting other elements into a structure from the Materials Project or the Crystallography Open Database and relaxing it with the learned potential PET-OMat", "space_group": "P3m1", "cell": {"a": 4.754, "c": 7.842}, "sites": [["Ta", "1a", 0, 0, 0], ["Ta", "1b", "1/3", "2/3", 0.4848], ["Nb", "1a", 0, 0, 0.6255], ["Fe", "1c", "2/3", "1/3", 0.0575], ["Fe", "1c", "2/3", "1/3", 0.5637], ["Fe", "3d", 0.4962, 0.5038, 0.8099], ["Fe", "3d", 0.835, 0.165, 0.3074], ["Al", "1b", "1/3", "2/3", 0.1183]]}}, "values": {"formation_energy_eV_per_atom": -0.092, "energy_above_hull_meV_per_atom": 41, "cohesive_energy_eV_per_atom": 5.36, "band_gap_eV": 0.0, "states_at_fermi_level_per_eV_per_atom": 0.67, "unenhanced_sommerfeld_coefficient_mJ_per_K2_per_mol_of_atoms": 1.58, "density_g_per_cm3": 9.7, "volume_Å3_per_atom": 13.25, "magnetic_order": "ferrimagnetic", "kind_of_order_is_decided_in_this_method": false, "net_moment_μB_per_formula_unit": 15.91, "formation_energy_with_spin_orbit_eV_per_atom": -0.093, "band_gap_with_spin_orbit_eV": 0.0, "states_at_fermi_level_with_spin_orbit_per_eV_per_atom": 0.67, "dimensions_of_bonding": 3, "is_polar": true, "nearest_neighbours_Å": {"Fe–Fe": 2.37, "Ta–Fe": 2.77, "Fe–Al": 2.78, "Nb–Fe": 2.8}, "neighbours": {"Ta1": "12 Fe (3 at 2.77, 3 at 2.83 and 6 at 2.85 Å), 3 Al at 2.94 Å and 1 Nb at 3.01 Å", "Ta2": "12 Fe (6 at 2.82 and 6 at 2.84 Å), 1 Al at 2.95 Å and 3 Nb at 2.96 Å", "Nb": "12 Fe (3 at 2.80, 3 at 2.83 and 6 at 2.85 Å) and 4 Ta (3 at 2.96 and 1 at 3.01 Å)", "Fe1": "6 Fe (3 at 2.41 and 3 at 2.42 Å), 3 Ta at 2.83 Å and 3 Al at 2.83 Å [icosahedron]", "Fe2": "6 Fe at 2.43 Å, 3 Nb at 2.83 Å and 3 Ta at 2.84 Å [icosahedron]", "Fe3": "6 Fe at 2.37 to 2.46 Å, 1 Al at 2.78 Å, 3 Ta (1 at 2.84 and 2 at 2.85 Å) and 2 Nb at 2.85 Å [icosahedron]", "Fe4": "6 Fe at 2.39 to 2.44 Å, 3 Ta (1 at 2.77 and 2 at 2.82 Å), 1 Nb at 2.80 Å and 2 Al at 2.84 Å [icosahedron]", "Al": "12 Fe (3 at 2.78, 3 at 2.83 and 6 at 2.84 Å) and 4 Ta (3 at 2.94 and 1 at 2.95 Å)"}, "lowest_mixture_of_other_formulas": [{"formula": "TaFe5", "space_group": "F-43m", "share_of_atoms": 0.5, "formation_energy_eV_per_atom": -0.043, "structure_is_from": "Alexandria"}, {"formula": "Nb2Fe3Al", "space_group": "P6_3/mmc", "share_of_atoms": 0.25, "formation_energy_eV_per_atom": -0.202, "structure_is_from": "Alexandria"}, {"formula": "Ta2Fe3Al", "space_group": "P6_3/mmc", "share_of_atoms": 0.25, "formation_energy_eV_per_atom": -0.24, "structure_is_from": "our own calculations"}], "energy_above_that_mixture_meV_per_atom": 41}, "notes_on_the_results": {"notes": ["The formation energy is relative to bcc Ta, bcc Nb, ferromagnetic bcc Fe and fcc Al.", "The magnetic order is undecided, since the lowest states are too close to rank with confidence."]}, "run_times": {"relaxation_and_ground_state": ["The learned potential PET-OMat, first guess at the structure, which DFT may not use (12 atoms): 12 s on 4 vCPUs (AMD EPYC).", "r²SCAN single point, 3 runs (12 atoms, spin-polarised): from 39 s (75 k-points) to 85 s (320 k-points, light settings) on 4 vCPUs (AMD EPYC), summing to 3.5 min.", "r²SCAN relaxation, 4 runs (spin-polarised): from 21 s (12 atoms, 288 k-points, 5 steps) to 97 s (24 atoms, 135 k-points, 7 steps) on 16 vCPUs (AMD EPYC), summing to 3.2 min.", "r²SCAN single point, 13 runs (12 atoms, light settings): from 21 s (320 k-points) to 45 s (320 k-points, spin-polarised) on 4 vCPUs (AMD EPYC), summing to 7.5 min.", "r²SCAN single point, 16 runs (spin-polarised): from 13 s (12 atoms, 8×8×8 k-mesh, light settings) to 90 s (24 atoms, 256 k-points, light settings) on 16 vCPUs (AMD EPYC), summing to 7.2 min.", "r²SCAN single point with band energies (12 atoms, 800 k-points, bands at 190 k-points, spin-polarised): 31 s on 16 vCPUs (AMD EPYC).", "r²SCAN single point with density of states (12 atoms, 144 k-points, 1,152-point k-mesh for the density of states, spin-polarised): 23 s on 16 vCPUs (AMD EPYC).", "r²SCAN+SOC single point with density of states (12 atoms, 144 k-points, 1,152-point k-mesh for the density of states): 64 s on 16 vCPUs (AMD EPYC).", "Together these used 4.0 vCPU-hours."]}}